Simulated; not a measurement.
{"formula": "NaCeMgBr6", "space_group": "P-31c", "property": "magnetic ordering temperature, exchange couplings and magnons", "method": {"name": "r²SCAN+U (U = 1 eV on Ce) fit to collinear orders' energies, with a classical Monte Carlo", "program": "The DFT code and UppASD 6.0.2", "known_error": "Our tests had too few crystals with such spins to give its error."}, "notes": ["These values belong to the calculated collinear order, which may well not be the real one, and another order would have others.", "The couplings are from the energies of collinear orders, with the relaxed crystal held. 9 runs were made, in cells of up to 36 atoms. The k-meshes have 8 to 32 points.", "The remaining notes are on the crystal's structure and ground state.", "In our tests on UO₂, CeO₂ and CeF₃, the gap in r²SCAN+U was about 1 to 3 eV too narrow (against the measured gaps in Chen and Kaltsoyannis, J. Phys. Chem. C 126, 11426, 2022; Lukens et al., Chemical Science, 2023; and Itoh et al., Journal of Luminescence, 2009).", "r²SCAN+U can choose the wrong magnetic order, or give one to a crystal that really has none."], "caution": "Some of these results are doubtful; see the notes after them.", "values": {"curie_temperature_K": null}, "structure": {"cell": {"a": 7.152, "c": 13.04}, "sites": [["Na", "2b", 0, 0, 0], ["Ce", "2c", "1/3", "2/3", 0.25], ["Mg", "2d", "2/3", "1/3", 0.25], ["Br", "12i", 0.025, 0.3632, 0.6294]], "relaxed_in": "r²SCAN+U (U = 1 eV on Ce)", "starting_structure": "a calculated one from the Alexandria database"}, "ground_state": {"method": "r²SCAN+U", "program": "dft", "energy_above_hull_meV_per_atom": 30, "magnetic_order": "ferromagnetic", "kind_of_order_is_decided_in_this_method": false}, "notes_on_the_results": {"notes": ["Because of the f moments of Ce, none of the figures below is given as a value.", "They are fitted to E = −Σ J e·e over pairs of unit vectors, so a positive J favours parallel spins. There are 2 couplings, out to 7.7 Å, which take in those of longer bonds. The fit misses the energies by 0.00 meV per spin, where those energies span 0.01 meV per spin. The spins are Ce 1.0 μB, by the orders' net moments. Spin–orbit coupling is left out, and the functional describes the f moments of Ce badly, so what follows may be far from the truth.", "No coupling reaches 0.01 meV, so its spins are as good as free, and there are no values.", "The remaining notes are on the crystal's structure and ground state.", "The magnetic order is undecided, since the lowest states are too close to rank with confidence. The spins lie 7.2 Å or more apart and hardly couple, so they would be paramagnetic at all but the lowest temperatures."]}, "run_times": {"this_property": ["r²SCAN+U single point, 2 runs (18 atoms, 32 k-points, spin-polarised): 83 s to 1.8 min each on 4 vCPUs (Intel Xeon).", "r²SCAN+U single point, 7 runs (36 atoms, spin-polarised): from 44 s (16 k-points) to 75 s (12 k-points) on 16 vCPUs (Intel Xeon), summing to 6.7 min.", "Together these used 2.0 vCPU-hours."]}}